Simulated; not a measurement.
{"formula": "TiCr2", "space_group": "P6_3/mmc", "property": "relaxed structure and ground state", "method": {"name": "revPBE+D3", "program": "dft", "in_general": "The crystal is relaxed with density functional theory in a plane-wave PAW code, using revPBE+D3, with spin. That is revPBE, a GGA functional, with the D3(BJ) correction for dispersion forces. DFT starts from a learned potential's guess (PET-MAD or PET-OMat) where that lies near the starting structure, and from the starting structure too where the guess goes far. A few collinear magnetic orders are tried wherever a moment survives, and the relaxation keeps the starting symmetry unless such an order lowers it. All this is at 0 K, for perfectly ordered crystals, without zero-point energy, spin–orbit coupling or a Hubbard U."}, "structure": {"cell": {"a": 4.806, "c": 7.698}, "sites": [["Ti", "4f", "1/3", "2/3", 0.0607], ["Cr", "2a", 0, 0, 0], ["Cr", "6h", 0.8299, 0.6598, 0.25]], "relaxed_in": "revPBE+D3", "starting_structure": "a measured one from the Crystallography Open Database", "before_relaxation": {"space_group": "P6_3/mmc", "cell": {"a": 4.932, "c": 8.005}, "sites": [["Ti", "4f", "1/3", "2/3", 0.0625], ["Cr", "2a", 0, 0, 0], ["Cr", "6h", 0.833, 0.666, 0.25]]}}, "values": {"volume_Å3_per_atom": 12.83, "density_g_per_cm3": 6.55, "formation_energy_eV_per_atom": -0.084, "band_gap_eV": 0.0, "magnetic_order": "none"}, "measured": ["Measured at an unlisted temperature: a = 4.932 Å and c = 8.005 Å (Dopovidi Akademii Nauk Ukrains'koi RSR, Seriya A: Fiziko-Tekhnichni ta Matematichni Nauki, page 837, 1970; COD 1525361). The relaxed volume is 8.7% smaller. In the measured cell, the relaxed fractional coordinates put every atom within 0.03 Å of its measured place."], "notes_on_the_results": {"notes": ["Relaxed TiCr₂: space group P6_3/mmc, 12 atoms in the primitive cell, 12.83 Å³ per atom, 6.55 g/cm³", "Neighbours: Ti has 12 Cr (3 at 2.75 and 9 at 2.81 Å) and 4 Ti (1 at 2.91 and 3 at 2.93 Å). Cr1 has 6 Cr at 2.39 Å and 6 Ti at 2.81 Å [icosahedron]. Cr2 has 6 Cr (2 at 2.35, 2 at 2.39 and 2 at 2.45 Å) and 6 Ti (2 at 2.75 and 4 at 2.81 Å) [icosahedron].", "Formation energy: −0.084 eV per atom, from ω-Ti (space group P6/mmm; revPBE+D3 puts this form 19 meV per atom lower than hcp Ti) and antiferromagnetic bcc Cr (space group Im-3m).", "Magnetism: no moments. No lower state came from starting with parallel or opposed spins.", "Band gap (revPBE+D3): none, so it is a metal. The density of states at the Fermi level, averaged over about 0.1 eV, is 0.56 per eV per atom."]}, "run_times": {"this_calculation": ["revPBE+D3 single point, 13 runs (12 atoms): from 7 s (75 k-points, spin-polarised) to 26 s (245 k-points, spin-polarised, light settings) on 4 vCPUs (AMD EPYC), summing to 3.0 min.", "revPBE+D3 single point, 6 runs (spin-polarised, light settings): from 14 s (12 atoms, 320 k-points) to 34 s (24 atoms, 160 k-points) on 16 vCPUs, summing to 2.2 min.", "revPBE+D3 relaxation (12 atoms, 320 k-points, 6 steps): 17 s on 4 vCPUs (AMD EPYC).", "revPBE+D3 relaxation (12 atoms, 700 k-points, 5 steps): 8 s on 16 vCPUs (AMD EPYC).", "revPBE+D3 single point with band energies (12 atoms, 320 k-points, bands at 138 k-points): 21 s on 4 vCPUs (AMD EPYC).", "s-dftd3, D3 dispersion energies at several volumes (12 atoms): 2 s on 4 vCPUs (AMD EPYC).", "Together these used 52 vCPU-minutes."]}}